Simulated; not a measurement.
{"formula": "Rb4ZnSi2O7", "space_group": "P-1", "property": "refractive index and optical absorption", "method": {"name": "r²SCAN by independent particles, moved to HSE06's gap, without excitons, local fields, phonons or spin–orbit coupling", "program": "dft", "known_error": "In our tests on 54 crystals with direct gaps over 1.2 eV, it missed the refractive index measured below the gap by 3% on average, while Abbe numbers were about a quarter too high, and absorption near the edge was often only half the measured."}, "notes": ["The remaining notes are on the crystal's structure and ground state.", "The gap in r²SCAN is typically 20 to 30% too narrow, by our tests."], "values": {"refractive_index_at_long_wavelengths": 1.58, "electronic_permittivity": 2.49, "refractive_index_at_589_nm": 1.59, "refractive_index_at_589_nm_by_polarisation": {"at 26° from c": 1.58, "at 17° from a": 1.59, "at 46° from b": 1.61}, "birefringence_at_long_wavelengths": 0.036, "birefringence_at_589_nm": 0.038, "abbe_number": 54, "onset_of_direct_absorption_at_1_per_μm_eV": 5.55, "onset_above_band_gap_eV": 1.31, "onset_of_direct_absorption_at_10_per_μm_eV": 6.41, "direct_absorption_at_589_nm_per_μm": 0, "efficiency_of_an_ideal_solar_cell_0.5_μm_thick_by_direct_absorption_percent": 0.0}, "structure": {"cell": {"a": 6.365, "b": 6.985, "c": 7.131, "alpha": 113.31, "beta": 101.37, "gamma": 106.73}, "sites": [["Rb", "2i", 0.1847, 0.4295, 0.7804], ["Rb", "2i", 0.4191, 0.9533, 0.7154], ["Zn", "1a", 0, 0, 0], ["Si", "2i", 0.2841, 0.4217, 0.2761], ["O", "1h", 0.5, 0.5, 0.5], ["O", "2i", 0.0345, 0.2641, 0.2753], ["O", "2i", 0.2891, 0.6444, 0.2596], ["O", "2i", 0.3177, 0.2325, 0.0676]], "relaxed_in": "r²SCAN", "starting_structure": "a calculated one from the Open Quantum Materials Database"}, "ground_state": {"method": "r²SCAN", "program": "dft", "energy_above_hull_meV_per_atom": 63, "magnetic_order": "none"}, "notes_on_the_results": {"notes": ["Every transition is moved up by 1.11 eV, which makes the least direct gap 4.39 eV, as in HSE06. The band gap in HSE06 is 4.25 eV, and without phonons nothing is absorbed between the two.", "The transition across r²SCAN's least direct gap, at Γ, is forbidden or nearly so: its Kane energy 2|p|²/m is under 0.01 eV. The first transition at that point whose mean Kane energy is 1 eV or more lies 1.78 eV higher.", "Direct absorption that is under 1 per μm, but can still matter in a thick piece, begins at the least direct gap of 4.39 eV.", "Some polarisation reaches 1 per μm at 5.08 eV, and at 5.99 eV all of them do, a spread of 0.91 eV. The first polarisation lies at 57° from a and the last at 47° from c, 40° apart.", "Up to 11 eV, the mean ε₂, smoothed by 0.1 eV, has peaks of 1.2 at 7.7 eV and 2.2 at 9.8 eV.", "The onsets share the error of HSE06's gap. In our tests on crystals other than halides to which it gave 4 to 6 eV, HSE06 missed 14 measured band gaps by 0.4 eV on average, nearly always too narrow, and 28 edges of absorption by as much, either way."]}, "run_times": {"this_property": ["HSE06 single point with band energies (14 atoms, 3×3×3 k-mesh, bands at 7 k-points): 14 s on 16 vCPUs (Intel Xeon).", "r²SCAN single point with independent-particle optics (14 atoms, 80 k-points, 101 bands, k·p interpolation between the k-points): 76 s on 4 vCPUs (Intel Xeon).", "r²SCAN single point with independent-particle optics (14 atoms, 80 k-points, 1 k-point for the optics, 25 empty bands): 32 s on 4 vCPUs (Intel Xeon).", "Together these used 11 vCPU-minutes."]}}